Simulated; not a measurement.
{"formula": "KPu(PO4)2", "space_group": "C2/m", "property": "electric field gradients and quadrupole couplings", "method": {"name": "r²SCAN+U (U = 1 eV on Pu)", "program": "dft", "known_error": "In our tests on 74 crystals, none a known magnet or with a U, 83 quadrupole couplings lay typically 10% from the measured ones, but small ones can be far off, and in four salts with nearly degenerate d orbitals Fe's Mössbauer splittings were mostly 1.6 to 3 times too large."}, "notes": ["The gradients are for atoms at rest. Vzz is the tensor's principal value of largest size. A coupling is the size of eQVzz/h, for the isotope's tabulated quadrupole moment Q (Stone, IAEA, INDC(NDS)-0833, 2021). A site's number counts its element's sites in the structure's order.", "Spin–orbit coupling is left out, which can move the gradients at and beside Pu. In our tests it moved some heavy elements' by next to nothing, and Bi's in Bi₂Se₃ by over half.", "The gradients are those of the magnetic state, whose order, uneven filling of the orbitals or slight distortion can give a site a gradient or an asymmetry that the structure's symmetry forbids. Where it makes a site's atoms differ, the largest is given. An NQR line leaves out the hyperfine field of that order, which would split it.", "The remaining notes are on the crystal's structure and ground state.", "r²SCAN+U can choose the wrong magnetic order, or give one to a crystal that really has none."], "caution": "The crystal's structure or ground state is in some doubt; see the notes after the results.", "structure": {"cell": {"a": 8.532, "b": 5.494, "c": 8.151, "beta": 93.42}, "sites": [["K", "2a", 0, 0, 0], ["Pu", "2c", 0, 0, 0.5], ["P", "4i", 0.3667, 0, 0.7142], ["O", "4i", 0.2442, 0, 0.5629], ["O", "4i", 0.2999, 0, 0.8773], ["O", "8j", 0.0283, 0.2713, 0.3128]], "relaxed_in": "r²SCAN+U (U = 1 eV on Pu)", "starting_structure": "a calculated one from the Alexandria database"}, "values": {"sites": {"K": {"Vzz_1e21_V_per_m2": -2.07, "asymmetry": 0.01, "Vzz_axis": "towards a neighbouring O", "isotope": "39K", "quadrupole_coupling_size_MHz": 3.02, "highest_NQR_line_MHz": 1.51}, "Pu": {"Vzz_1e21_V_per_m2": null}, "P": {"Vzz_1e21_V_per_m2": -5.15, "asymmetry": 0.2}, "O1": {"Vzz_1e21_V_per_m2": 8.85, "asymmetry": 0.44, "isotope": "17O", "quadrupole_coupling_size_MHz": 5.48, "highest_NQR_line_MHz": 1.59}, "O2": {"Vzz_1e21_V_per_m2": 6.9, "asymmetry": 0.2, "isotope": "17O", "quadrupole_coupling_size_MHz": 4.27, "highest_NQR_line_MHz": 1.27}, "O3": {"Vzz_1e21_V_per_m2": 8.78, "asymmetry": 0.36, "isotope": "17O", "quadrupole_coupling_size_MHz": 5.43, "highest_NQR_line_MHz": 1.59}}}, "ground_state": {"method": "r²SCAN+U", "program": "dft", "energy_above_hull_meV_per_atom": 67, "magnetic_order": "ferromagnetic", "kind_of_order_is_decided_in_this_method": false}, "notes_on_the_results": {"notes": ["In 10²¹ V/m², Vzz comes out as −3.84 (asymmetry 0.15) at Pu. That isn't given as a value, since the f shell may be partly filled, and this calculation can't be relied on for which of its orbitals are filled.", "The remaining notes are on the crystal's structure and ground state.", "The ground state's moments on plutonium are the spins alone, without the orbital moments that spin–orbit coupling brings. The real moments on plutonium, and their order, may be quite different, or they may vanish.", "The magnetic order is undecided, since the lowest states are too close to rank with confidence.", "The electrons with a U may settle in several states, and this is the lowest that a search found in this cell."]}, "run_times": {"this_property": ["r²SCAN+U single point with electric field gradients (12 atoms, 240 k-points, spin-polarised): 28 s on 16 vCPUs (Intel Xeon)."]}}